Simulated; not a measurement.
{"formula": "La3IrPd", "space_group": "P-1", "property": "orbital make-up of the electronic states", "method": {"name": "r²SCAN, with Löwdin's projections of the states", "program": "our DFT code", "known_error": "In our tests on 61 crystals, our DFT code and VASP agreed within 0.05 eV on a centre and 1 point on a share nine times in ten, but another choice of orbitals often changes a share by 10 to 60% of itself, and typically moves a centre by 0.1 eV, or by 0.3 for an early metal's d and 0.7 for a metal's p."}, "notes": ["Our DFT code projects the states on free atoms' orbitals, made orthogonal by Löwdin's method, and our own script averages over energy, so counts and shares are approximate.", "A shell's centre is the mean energy of the middle 80% of its filled states, over all its element's atoms, and its marks are the means around their 10% and 90% points. Its count includes its share of the bonds, so a formally empty shell has one too.", "Energies are from the Fermi level, and states are counted down to −12 eV, or −17 for La 5d. A shell may have gaps between its marks, so its centre is a mean and needn't be a level. Weight in a distant band can pull a mark far out, and the centre too.", "Densities of states are of both spins, and are converged to about 5%, except beside narrow peaks and in dips. Those at the Fermi level are averaged over about 0.1 eV, so beside a steep edge they take in its tail.", "The rest of the states lies in shells that aren't named, such as most elements' outer s, or in no orbital, as between the atoms. Most metals' empty p shells aren't projected on, so their neighbours' counts and shares take in part of that weight.", "The d shell of La is wide enough to take in part of the neighbours' states, so its weight in the filled states and at the Fermi level can be too high.", "The f shell of La is empty in the free atom, so its count is mixed in from other states, and its weight in the filled states and at the Fermi level depends much on the projection.", "These states are calculated without spin–orbit coupling, which would split Ir 5d."], "values": {"filled_shells": {"La 5d": {"electrons_per_atom": 2.1, "centre_eV": -1.99, "lower_mark_eV": -3.8, "upper_mark_eV": -0.2}, "La 4f": {"electrons_per_atom": 0.2, "centre_eV": -2.12, "lower_mark_eV": -3.5, "upper_mark_eV": -0.2}, "Ir 5d": {"electrons_per_atom": 7.9, "centre_eV": -2.73, "lower_mark_eV": -3.6, "upper_mark_eV": -1.8}, "Pd 4d": {"electrons_per_atom": 9.2, "centre_eV": -3.33, "lower_mark_eV": -4.0, "upper_mark_eV": -2.6}}, "states_at_the_fermi_level_per_eV_per_atom": 0.9, "mean_states_per_eV_per_atom_in_ranges_from_the_fermi_level": {"−1.5 to 0 eV": 0.62, "−0.3 to 0 eV": 0.89, "0 to 0.3 eV": 0.85, "0 to 1.5 eV": 1.14}, "shares_at_the_fermi_level_percent": {"La 5d": 69, "La 4f": 6, "Ir 5d": 4, "Pd 4d": 3, "the rest": 19}, "states_at_the_fermi_level_per_eV_per_atom_of_its_element": {"La 5d": 1.02, "La 4f": 0.085, "Ir 5d": 0.2, "Pd 4d": 0.12}}, "structure": {"cell": {"a": 6.149, "b": 6.884, "c": 7.835, "alpha": 78.08, "beta": 88.57, "gamma": 65.04}, "sites": [["La", "2i", 0.0803, 0.1626, 0.1434], ["La", "2i", 0.2643, 0.17, 0.6547], ["La", "2i", 0.4438, 0.5025, 0.2334], ["Ir", "2i", 0.4027, 0.8499, 0.9579], ["Pd", "2i", 0.2238, 0.8254, 0.4733]], "relaxed_in": "r²SCAN", "starting_structure": "a calculated one from the Alexandria database"}, "ground_state": {"method": "r²SCAN", "program": "our DFT code", "energy_above_hull_meV_per_atom": 56, "magnetic_order": "none"}, "notes_on_the_results": {"notes": ["Within 1.5 eV of the Fermi level the density of states, per eV and atom and averaged over about 0.1 eV, is highest (1.47) at +1.20 eV. Within 1.5 eV of the Fermi level it is lowest (0.39) at −0.60 eV."]}, "run_times": {"this_property": ["Our DFT code, r²SCAN single point with density of states (10 atoms, 210 k-points, 1,188-point k-mesh for the density of states): 2.4 min on 16 vCPUs (Intel Xeon)."]}}